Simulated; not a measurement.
{"formula": "NiAu6Zn3", "space_group": "P2_1/m", "property": "Mössbauer parameters", "of": {"nucleus": "197Au"}, "method": {"name": "r²SCAN", "program": "dft", "known_error": "Those of linear gold(I) were 11 to 38% too small, and those of square-planar gold(III) up to 1.9 mm/s off, most of all where the measured one is near zero."}, "notes": ["Spin–orbit coupling is left out, which can move the gradients at and beside Au. In our tests it moved some heavy elements' by next to nothing, and Bi's in Bi₂Se₃ by over half.", "Where the asymmetry is near 1, the signs and Vzz's axis say little."], "caution": "Some of these results are doubtful; see the notes after them.", "values": {"sites": {"Au1": {"isomer_shift_mm_per_s": null, "quadrupole_splitting_mm_per_s": -0.65, "Vzz_1e21_V_per_m2": -6.11, "asymmetry": 0.03, "Vzz_axis": "at 39° to its shortest bond (to Zn)"}, "Au2": {"isomer_shift_mm_per_s": null, "quadrupole_splitting_mm_per_s": -0.63, "Vzz_1e21_V_per_m2": -5.58, "asymmetry": 0.65, "Vzz_axis": "along its bonds to Au and Ni"}, "Au3": {"isomer_shift_mm_per_s": null, "quadrupole_splitting_mm_per_s": 0.41, "Vzz_1e21_V_per_m2": 3.89, "asymmetry": 0.01, "Vzz_axis": "towards a neighbouring Zn"}, "Au4": {"isomer_shift_mm_per_s": null, "quadrupole_splitting_mm_per_s": -0.71, "Vzz_1e21_V_per_m2": -6.01, "asymmetry": 0.84, "Vzz_axis": "at 76° to its shortest bond (to Zn)"}, "Au5": {"isomer_shift_mm_per_s": null, "quadrupole_splitting_mm_per_s": -0.83, "Vzz_1e21_V_per_m2": -7.23, "asymmetry": 0.73, "Vzz_axis": "towards a neighbouring Au"}, "Au6": {"isomer_shift_mm_per_s": null, "quadrupole_splitting_mm_per_s": 0.82, "Vzz_1e21_V_per_m2": 6.88, "asymmetry": 0.87, "Vzz_axis": "at 46° to its shortest bond (to Ni)"}}}, "structure": {"cell": {"a": 7.468, "b": 4.551, "c": 9.882, "beta": 110.79}, "sites": [["Ni", "2e", 0.1094, 0.25, 0.0718], ["Au", "2e", 0.1009, 0.25, 0.5768], ["Au", "2e", 0.2846, 0.25, 0.3605], ["Au", "2e", 0.5023, 0.25, 0.6624], ["Au", "2e", 0.5141, 0.25, 0.1707], ["Au", "2e", 0.7276, 0.25, 0.9793], ["Au", "2e", 0.9338, 0.25, 0.7927], ["Zn", "2e", 0.3169, 0.25, 0.8821], ["Zn", "2e", 0.7041, 0.25, 0.4748], ["Zn", "2e", 0.9053, 0.25, 0.2653]], "relaxed_in": "r²SCAN", "starting_structure": "a calculated one from the Alexandria database"}, "ground_state": {"method": "r²SCAN", "program": "dft", "energy_above_hull_meV_per_atom": 54, "magnetic_order": "none"}, "notes_on_the_results": {"notes": ["The parameters are for atoms at rest. Velocities are for the γ ray of 77.3 keV. The splitting has the sign of eQVzz, for the ground level's tabulated quadrupole moment Q of +547 mb (Stone, IAEA, INDC(NDS)-0833, 2021). A site's number counts its element's sites in the structure's order.", "At Au1 the isomer shift comes out as +1.32 mm/s.", "At Au1, a coarser mesh of k-points changes the quadrupole splitting by 0.06 mm/s.", "At Au2 the isomer shift comes out as +1.00 mm/s.", "At Au2, a coarser mesh of k-points changes the quadrupole splitting by 0.05 mm/s.", "At Au3 the isomer shift comes out as +0.36 mm/s.", "At Au3, a coarser mesh of k-points changes the quadrupole splitting by 0.04 mm/s.", "At Au4 the isomer shift comes out as +1.38 mm/s.", "At Au4, a coarser mesh of k-points changes the quadrupole splitting by 0.05 mm/s.", "At Au5 the isomer shift comes out as +1.43 mm/s.", "At Au5, a coarser mesh of k-points changes the quadrupole splitting by 0.05 mm/s.", "At Au6 the isomer shift comes out as +1.50 mm/s.", "At Au6, a coarser mesh of k-points changes the quadrupole splitting by 0.04 mm/s.", "By Löwdin's projections in the DFT code, Au1's d orbitals hold 9.78 electrons, and dxy + dx²−y² − (dxz + dyz)/2 − dz² is 0.00, with z along the axis of Vzz; Au5's d orbitals hold 9.76 electrons, and dxy + dx²−y² − (dxz + dyz)/2 − dz² is +0.01, with z along the axis of Vzz; Au6's d orbitals hold 9.75 electrons, and dxy + dx²−y² − (dxz + dyz)/2 − dz² is −0.01, with z along the axis of Vzz. These counts move charge from anions to cations, so they compare only between sites with like neighbours, and to about 0.03 electron. A positive imbalance makes Vzz more positive, but uneven p orbitals, which aren't counted, often outweigh it.", "The isomer shift is against a source in Pt, from the density at the nucleus by a straight line that is fitted to the measured shifts of 12 sites. It misses those by nearly a fifth of their range, so the shift isn't given as a value."]}, "run_times": {"this_property": ["r²SCAN single point with electric field gradients (20 atoms, 630 k-points): 81 s on 16 vCPUs (Intel Xeon).", "r²SCAN single point with electric field gradients on a coarser k-mesh as a check (20 atoms, 280 k-points): 5.5 min on 4 vCPUs (Intel Xeon).", "r²SCAN single point (20 atoms, 288 k-points): 74 s on 16 vCPUs (Intel Xeon).", "Together these used 63 vCPU-minutes."]}}